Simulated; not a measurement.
{"formula": "Sr3Sc2Ge3O12", "space_group": "Ia-3d", "property": "Bader charges", "method": {"name": "r²SCAN, with Bader's analysis of the density", "program": "our DFT code", "known_error": "In our tests on over 100 crystals, our DFT code's and VASP's mean charges of an element differed by 0.01 e in the median, and by about 0.3 e at most, in perchlorates, where our DFT code's match a calculation with all the electrons."}, "notes": ["A Bader charge is not an oxidation state: in a salt it's usually smaller, and in an alloy it also counts how the atoms share the space.", "Our own script averages the atoms' charges, and gives any maximum of the density on a bond between two like atoms of a non-metal or metalloid to those atoms.", "The remaining notes are on the crystal's structure and ground state.", "The gap in r²SCAN is typically 20 to 30% too narrow, by our tests."], "values": {"mean_charges_e": {"Sr": 1.63, "Sc": 2.15, "Ge": 2.43, "O": -1.37}, "mean_basin_volumes_Å3": {"Sr": 15.7, "Sc": 8.4, "Ge": 8.0, "O": 14.5}}, "structure": {"cell": {"a": 12.809}, "sites": [["Sr", "24c", 0.125, 0, 0.25], ["Sc", "16a", 0, 0, 0], ["Ge", "24d", 0.375, 0, 0.25], ["O", "96h", 0.0385, 0.0483, 0.6534]], "relaxed_in": "r²SCAN", "starting_structure": "a calculated one from the Materials Project"}, "ground_state": {"method": "r²SCAN", "program": "our DFT code", "energy_above_hull_meV_per_atom": 0, "magnetic_order": "none"}, "run_times": {"this_property": ["Our DFT code, r²SCAN single point with Bader charges (80 atoms, 32 k-points): 44 s on 16 vCPUs (Intel Xeon)."]}}